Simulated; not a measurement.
{"formula": "RbKIrF6", "space_group": "P312", "property": "refractive index and optical absorption", "method": {"name": "r²SCAN by independent particles, moved to HSE06's gap, without excitons, local fields, phonons or spin–orbit coupling", "program": "dft", "known_error": "We have no test on magnets, and in our tests on 54 other crystals with direct gaps over 1.2 eV, it missed the refractive index measured below the gap by 3% on average."}, "notes": ["Spin–orbit coupling, which is left out, may change the gap and this spectrum.", "The onsets share the error of HSE06's gap. In our one test on a magnet of a 4d or 5d metal HSE06's gap was about 2 eV wider than the measured one, and in 44 magnetic insulators of 3d metals it missed by 0.7 eV on average.", "The remaining notes are on the crystal's structure and ground state.", "With spin–orbit coupling a gap in r²SCAN is usually too narrow, so it needn't be nearer the real one than the gap without.", "The magnetic orders were compared without spin–orbit coupling, which is strong on Ir, and can change which is lowest.", "r²SCAN can choose the wrong magnetic order, or give one to a crystal that really has none."], "caution": "Some of these results are doubtful; see the notes after them.", "values": {"refractive_index_at_long_wavelengths": 1.46, "electronic_permittivity": 2.13, "refractive_index_at_589_nm": 1.48, "refractive_index_at_589_nm_by_polarisation": {"across c": 1.48, "along c": 1.46}, "birefringence_at_long_wavelengths": 0.016, "birefringence_at_589_nm": 0.021, "abbe_number": null, "onset_of_direct_absorption_at_1_per_μm_eV": 3.32, "onset_above_band_gap_eV": 1.07, "onset_of_direct_absorption_at_10_per_μm_eV": 5.91, "direct_absorption_at_589_nm_per_μm": 0, "efficiency_of_an_ideal_solar_cell_0.5_μm_thick_by_direct_absorption_percent": 1.3}, "structure": {"cell": {"a": 6.235, "c": 5.413}, "sites": [["Rb", "1a", 0, 0, 0], ["K", "1d", "1/3", "2/3", 0.5], ["Ir", "1f", "2/3", "1/3", 0.5], ["F", "6l", 0.4092, 0.0769, 0.7053]], "relaxed_in": "r²SCAN", "starting_structure": "a calculated one from the Alexandria database"}, "ground_state": {"method": "r²SCAN", "program": "dft", "energy_above_hull_meV_per_atom": 57, "magnetic_order": "antiferromagnetic", "kind_of_order_is_decided_in_this_method": false}, "notes_on_the_results": {"notes": ["Every transition is moved up by 1.61 eV, which makes the least direct gap 2.26 eV, as in HSE06. That is also its band gap.", "The transition across r²SCAN's least direct gap is forbidden or nearly so: its Kane energy 2|p|²/m is under 0.01 eV. No transition at that point up to 3.0 eV higher has a mean Kane energy of 1 eV.", "Direct absorption that is under 1 per μm, but can still matter in a thick piece, begins at the least direct gap of 2.26 eV.", "Some polarisation reaches 1 per μm at 2.27 eV, and each has done so by 3.35 eV. But they don't all reach it at once until 5.56 eV. By axis, it is first reached at 5.52 eV across c and 3.31 eV along c.", "Up to 9 eV, the mean ε₂, smoothed by 0.1 eV, has peaks of 2.6 at 6.0 eV and 0.16 at 7.1 eV.", "The mean index rises by 0.0173 from 656 to 486 nm, for an Abbe number of 27.5, which doesn't count, since the crystal absorbs at or near those wavelengths.", "Sunlight (AM1.5G) offers 9.7 mA/cm² above the band gap of 2.26 eV, of which a film 500 nm thick on a mirror, with no reflection at its front, absorbs 0.8. With only the radiative loss of a perfect absorber with that gap, a film's efficiency would be 1.3%. That is as uncertain as the absorption near the edge.", "The shift exceeds the gap that it corrects, so the strength of the absorption near the edge is uncertain. Where that absorption is strong, the index is uncertain too, even at long wavelengths. In a magnet one shift for all transitions is crude, and those within an ion's own shell, which colour many such crystals, are missing. If p, d or f levels of Ir form a band edge, spin–orbit coupling mixes them, which can brighten a weak or forbidden transition, though not one that parity forbids, and can shrink the spread between polarisations.", "The order of its spins splits polarisations that the given structure makes alike, so the spread of the onsets is unsure, and the birefringence may owe something to that order.", "The remaining notes are on the crystal's structure and ground state.", "The magnetic order is undecided, since the lowest states are too close to rank with confidence.", "The gap depends on the order: in r²SCAN and on the same k-points, another state, with a net moment of 1.0 μB per formula unit, has a gap that is 0.08 eV narrower.", "Without a U, the gap in r²SCAN of a compound with moments on an open d shell can be several times too narrow.", "Spin–orbit coupling takes the ground state's largest spin moment from 0.53 to 0.30 μB."]}, "run_times": {"this_property": ["HSE06 single point with band energies (18 atoms, 24 k-points, bands at 5 k-points, spin-polarised): 52 s on 16 vCPUs (AMD EPYC).", "r²SCAN single point with independent-particle optics (18 atoms, 144 k-points, 157 bands, k·p interpolation between the k-points, spin-polarised): 2.5 min on 16 vCPUs (Intel Xeon).", "r²SCAN single point with independent-particle optics (18 atoms, 144 k-points, 1 k-point for the optics, 36 empty bands, spin-polarised): 29 s on 16 vCPUs (AMD EPYC).", "Together these used 62 vCPU-minutes."]}}